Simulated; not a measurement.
{"formula": "C12H13N3", "space_group": "P-1", "property": "relaxed structure and formation energy", "method": {"name": "r²SCAN+rVV10", "program": "dft", "known_error": "On molecular and organic crystals with hydrogen in our tests, none with a Hubbard U, it put 14 formation energies 0.1 eV per atom below their measured enthalpies, and made volumes 5% too small, on average. Its competing phases and elements may have used any of our builds. Put on one zero, their energies agreed within 0.13 meV per atom in nine of ten, but about one magnetic run in fifty ended in another state."}, "notes": ["The hull is built from a list of measured and predicted phases of these elements, in the same method. Most of those were relaxed by a learned potential and then loosely by DFT, which in a few left the potential's cell as it was.", "The formation energy leaves out zero-point energy, which matters with so much hydrogen.", "The cohesive energy is relative to free atoms, and not to free molecules.", "An organic compound can lie far above the hull and still keep, since its bonds change only over high barriers.", "The groups are judged by their atoms' distances, and leave out bonds to metals.", "A label such as C1 counts that element's sites, in the structure's order.", "The formation energy is relative to graphite, H₂ molecules and N₂ molecules.", "Our list of phases has no other structure of this formula, so none was compared.", "In a crystal of molecules, the gap in r²SCAN+rVV10 was typically 35 to 45% narrower than by G₀W₀ in our tests."], "values": {"formation_energy_eV_per_atom": -0.012, "energy_above_hull_meV_per_atom": 190, "cohesive_energy_eV_per_atom": 4.91, "band_gap_eV": 2.56, "gap_is_direct": true, "least_direct_gap_eV": 2.56, "density_g_per_cm3": 1.33, "volume_Å3_per_atom": 8.86, "magnetic_order": "none", "covalent_groups_of_non_metals_per_formula_unit": {"C12H13N3": 1}, "dimensions_of_bonding": 0, "is_polar": false, "nearest_neighbours_Å": {"C–H": 1.08, "C–N": 1.16, "C–C": 1.37}, "neighbours": {"C1, C10 and C12": "3 H at 1.09 Å and 1 C at 1.49 to 1.52 Å", "C2": "2 H at 1.09 Å (107° apart), 1 N at 1.48 Å and 1 C at 1.52 Å (N–C–C 113°)", "C3 and C7": "2 C at 1.37 to 1.49 Å and 1 N at 1.37 Å", "C4 and C9": "1 H at 1.08 Å and 2 C at 1.37 to 1.41 Å (C–C–C 121 to 122°)", "C5 and C11": "1 N at 1.16 to 1.17 Å and 1 C at 1.40 Å (N–C–C 178 to 179°)", "C6 and C8": "3 C at 1.40 to 1.42 Å", "H1, H2, H3, H4, H5, H6, H7, H8, H9, H10, H11, H12 and H13": "1 C at 1.08 to 1.09 Å", "N1 and N3": "1 C at 1.16 to 1.17 Å", "N2": "3 C (2 at 1.37 and 1 at 1.48 Å)"}, "lowest_mixture_of_other_formulas": [{"formula": "NH3", "space_group": "P2_13", "share_of_atoms": 0.429, "formation_energy_eV_per_atom": -0.365, "structure_is_from": "the Materials Project"}, {"formula": "C", "share_of_atoms": 0.393}, {"formula": "CH4", "space_group": "I-43m", "share_of_atoms": 0.179, "formation_energy_eV_per_atom": -0.258, "structure_is_from": "the Materials Project"}], "energy_above_that_mixture_meV_per_atom": 190}, "structure": {"cell": {"a": 6.811, "b": 7.425, "c": 10.209, "alpha": 98.21, "beta": 92.22, "gamma": 103.1}, "sites": [["C", "2i", 0.1192, 0.01, 0.3291], ["C", "2i", 0.1541, 0.2139, 0.1122], ["C", "2i", 0.1786, 0.2183, 0.3547], ["C", "2i", 0.2089, 0.3135, 0.4818], ["C", "2i", 0.2347, 0.5148, 0.7475], ["C", "2i", 0.2612, 0.5106, 0.5079], ["C", "2i", 0.2699, 0.5062, 0.2703], ["C", "2i", 0.2781, 0.6102, 0.6393], ["C", "2i", 0.2993, 0.6029, 0.3971], ["C", "2i", 0.3091, 0.6067, 0.1544], ["C", "2i", 0.3297, 0.8062, 0.6627], ["C", "2i", 0.3324, 0.149, 0.0526], ["H", "2i", 0.0367, 0.0417, 0.7133], ["H", "2i", 0.0266, 0.096, 0.1148], ["H", "2i", 0.1038, 0.3072, 0.0524], ["H", "2i", 0.1318, 0.9582, 0.4228], ["H", "2i", 0.1668, 0.6201, 0.1078], ["H", "2i", 0.1937, 0.2332, 0.5629], ["H", "2i", 0.2175, 0.9517, 0.2621], ["H", "2i", 0.2968, 0.0995, 0.9465], ["H", "2i", 0.3566, 0.7533, 0.4096], ["H", "2i", 0.3704, 0.037, 0.0994], ["H", "2i", 0.3845, 0.5343, 0.0791], ["H", "2i", 0.4054, 0.7451, 0.1891], ["H", "2i", 0.4666, 0.2641, 0.0635], ["N", "2i", 0.1977, 0.432, 0.8357], ["N", "2i", 0.2014, 0.3151, 0.2493], ["N", "2i", 0.3722, 0.9693, 0.6792]], "relaxed_in": "r²SCAN+rVV10", "before_relaxation": {"source": "a measured one from the Crystallography Open Database", "space_group": "P-1", "cell": {"a": 6.96, "b": 7.564, "c": 10.312, "alpha": 98.43, "beta": 92.2, "gamma": 103.45}, "sites": [["C", "2i", 0.1213, 0.0169, 0.3293], ["C", "2i", 0.1553, 0.2181, 0.1136], ["C", "2i", 0.1795, 0.2234, 0.3553], ["C", "2i", 0.2091, 0.3168, 0.481], ["C", "2i", 0.2325, 0.5149, 0.7461], ["C", "2i", 0.261, 0.5113, 0.5082], ["C", "2i", 0.2698, 0.5069, 0.2727], ["C", "2i", 0.277, 0.6089, 0.6373], ["C", "2i", 0.2988, 0.6018, 0.3978], ["C", "2i", 0.3088, 0.6073, 0.1576], ["C", "2i", 0.3278, 0.8039, 0.6616], ["C", "2i", 0.33, 0.1544, 0.0549], ["H", "2i", 0.0119, 0.0239, 0.7102], ["H", "2i", 0.0459, 0.1116, 0.1129], ["H", "2i", 0.1126, 0.2979, 0.0589], ["H", "2i", 0.129, 0.9705, 0.4106], ["H", "2i", 0.1852, 0.6118, 0.1152], ["H", "2i", 0.1948, 0.2505, 0.5506], ["H", "2i", 0.2095, 0.972, 0.2708], ["H", "2i", 0.2969, 0.1054, 0.9634], ["H", "2i", 0.3446, 0.7293, 0.4108], ["H", "2i", 0.36, 0.0608, 0.1002], ["H", "2i", 0.3802, 0.544, 0.0962], ["H", "2i", 0.3861, 0.7304, 0.1876], ["H", "2i", 0.4434, 0.257, 0.064], ["N", "2i", 0.1959, 0.436, 0.8334], ["N", "2i", 0.2028, 0.3183, 0.2504], ["N", "2i", 0.3691, 0.9634, 0.6788]]}}, "measured": ["Measured at 298 K: a = 6.960 Å, b = 7.564 Å, c = 10.312 Å, α = 98.43°, β = 92.20° and γ = 103.45° (Lei et al., Journal of Materials Chemistry C, 2017; COD 7236725). The relaxed volume is 4.7% smaller. In the measured cell, the relaxed fractional coordinates put every atom but H within 0.06 Å of its measured place, and every H within 0.21 Å. A measured place of H is often rough, above all where it was found with X-rays, which hardly see H and put it too near the atom that it is bonded to."], "notes_on_the_results": {"notes": ["DFT reaches this structure both by itself and after a learned potential has taken the relaxation's first steps. No distortion of lower symmetry was looked for, except any that an order of spins or orbitals brings, so the crystal may be unstable against one.", "The strongest bonds, judged by their lengths, form separate C₁₂H₁₃N₃ groups, and the shortest contact between those is H–H at 2.28 Å. Between atoms other than H it is C–C at 3.30 Å.", "No moments survive from a start with parallel spins.", "The band gap is direct, at Γ."]}, "run_times": {"relaxation_and_ground_state": ["The learned potential PET-MAD, first guess at the structure, which DFT may not use (56 atoms): 38 s on 4 vCPUs (AMD EPYC).", "r²SCAN+rVV10 single point, 2 runs (56 atoms, 18 k-points, spin-polarised): 10 to 11 s each on 16 vCPUs (AMD EPYC).", "r²SCAN+rVV10 relaxation, 5 runs (56 atoms): from 12 s (12 k-points, 5 steps) to 24 s (18 k-points, 13 steps) on 16 vCPUs (AMD EPYC), summing to 84 s.", "r²SCAN+rVV10 single point with band energies, 2 runs (56 atoms, 24 k-points): 7 s (bands at 7 k-points) and 17 s (bands at 106 k-points) on 16 vCPUs (AMD EPYC).", "Together these used 37 vCPU-minutes."]}}